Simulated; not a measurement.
{"formula": "BiScO3", "space_group": "R3c", "property": "point defect", "of": {"defect": "Fe on Sc's site"}, "method": {"name": "r²SCAN supercell at one k-point, searched from several starting structures in PBEsol, relaxed in VASP, given its energies by single points in our DFT code, corrected for its size, and set against HSE06's band edges", "program": "VASP 6.6.1 for the supercells' structures, with our DFT code for their energies, our DFT code for the band edges and the permittivity, and pydefect 0.10.1 for the correction", "known_error": "Twenty-nine levels of Ti to Cu, nearly all in tetrahedral semiconductors, were 0.2 eV from measured ones on average, but both in gaps of over 3.5 eV were 0.8 too high; formation energies were 0.5 eV off for Schottky and Frenkel pairs, nearly all in halides, and a like calculation of neutral oxygen vacancies was 0.8 eV off. All those tests but the oxygen vacancies' had VASP's energies for the supercells, and not our DFT code's. The cells weren't relaxed again in our DFT code, which would usually change the energies only slightly. A capture's relaxation and emission peak are more sensitive to that."}, "notes": ["Charges from +3 to −3 were calculated, in a supercell of 60 atoms whose images lie 10.0 Å apart. There, at one mean-value k-point, away from Γ, VASP relaxed 38 defect structures with PBEsol, and then, with r²SCAN, the best at each charge that the defect held. A relaxation stops, often at its first step in the second functional, once it is predicted to gain under 4 meV more in the first or 8 meV in the second, and that gain is counted. One that runs out of steps may have up to 50 meV left. The size correction (after Kumagai and Oba) uses a static permittivity of 26 to 40 by axis.", "Where Fe has a partly filled d or f shell, its levels are less sure, since r²SCAN misplaces such a shell.", "The remaining notes are on the crystal's structure and ground state.", "With spin–orbit coupling a gap in r²SCAN is usually too narrow, so it needn't be nearer the real one than the gap without."], "caution": "Some of these results are doubtful; see the notes after them.", "structure": {"cell": {"a": 5.756, "c": 14.423}, "sites": [["Bi", "6a", 0, 0, 0], ["Sc", "6a", 0, 0, 0.2148], ["O", "18b", 0.1013, 0.359, 0.2772]], "relaxed_in": "r²SCAN", "starting_structure": "a calculated one from the Materials Project"}, "values": {"host_band_gap_eV": 4.29, "stable_charges": [2, 0, -1, -3], "further_charges_may_be_stable": true, "transition_levels": [{"charges": "+2/0", "above_valence_band_eV": 1.19, "below_conduction_band_eV": 3.1}, {"charges": "0/-1", "above_valence_band_eV": 3.11, "below_conduction_band_eV": 1.17}, {"charges": "-1/-3", "above_valence_band_eV": 3.77, "below_conduction_band_eV": 0.52}], "formation_energy_with_fermi_level_at_valence_band_top_eV": {"+2": -2.22, "+1": -0.98, "0": 0.16, "-1": 3.27, "-2": 7.39, "-3": 10.8}, "formation_energy_with_fermi_level_in_mid_gap_eV": 0.16, "growth_for_these_energies": {"favours_the_defect": "most", "chemical_potentials_from_elements_at_0_K_eV": {"Fe": -2.57, "Sc": -7.99}, "in_equilibrium_with": ["the phases into which the crystal would decompose, in its place", "solid Sc₂O₃ from the Materials Project", "solid Fe₂O₃ from the Materials Project"]}, "unpaired_electrons": {"+2": 3, "0": 5, "-1": 4, "-3": 4}, "capture_of_a_carrier": {"charge_before": 2, "captures": "electron", "zero_phonon_line_eV": 3.05, "relaxation_energy_eV": 1.06, "mean_phonon_energy_meV": 64, "huang_rhys_factor": null, "classical_barrier_to_nonradiative_capture_eV": null, "emission_peak_if_radiative_eV": 1.99, "emission_width_at_300_K_eV": 0.67}}, "ground_state": {"method": "r²SCAN", "program": "our DFT code", "energy_above_hull_meV_per_atom": 27, "magnetic_order": "none"}, "notes_on_the_results": {"notes": ["Aligned by the mean electrostatic potential, HSE06's valence-band top lies 0.51 eV below r²SCAN's, and its conduction-band bottom 0.20 eV above r²SCAN's, whose gap is 3.58 eV with the supercell's settings. These values leave out spin–orbit coupling, which narrows the ground state's gap by 0.46 eV. Unless it is said below, a deep level stays put while those edges move, so its depth changes by that edge's shift.", "The formation energies and levels are from single points in our DFT code with r²SCAN, at the same k-point, on the structures that VASP relaxed: the perfect cell's and the defect's at charges of +3, +2, +1, 0, −1, −2 and −3. The elements' energies are our DFT code's too, as the chemical potentials are. The structures, the spins, the orbitals that decide which states count and the relaxation that follows a capture are VASP's. So are r²SCAN's own gap and band edges above, and the energy by which the perfect crystal traps a carrier, which therefore compares only roughly with the energies here.", "The level (+2/0) takes more than one electron at once, but there the charge +1 lies 0.05 eV higher, so near that a negative U isn't shown. The level (−1/−3) takes more than one electron at once (negative U), and there the charge −2 lies 0.36 eV higher.", "At a charge of −1, with four unpaired electrons and 92% of the atoms' spin on one Fe, it has 6 O at 2.00 to 2.31 Å, where Sc had 6 O at 2.05 to 2.19 Å. At a charge of 0, with five unpaired electrons and 84% of the atoms' spin on one Fe, it has 6 O at 1.95 to 2.23 Å, where Sc had 6 O at 2.05 to 2.19 Å. At a charge of −3, with four unpaired electrons and 90% of the atoms' spin on one Fe, it has 6 O at 1.98 to 2.32 Å, where Sc had 6 O at 2.05 to 2.19 Å, and one O atom has moved 0.9 Å off its site. At a charge of +2, with three unpaired electrons and 83% of the atoms' spin on one Fe, it has 6 O at 1.81 to 1.98 Å, where Sc had 6 O at 2.05 to 2.19 Å.", "These energies put the crystal 27 meV per atom above its competing phases of other formulas, which is within the functional's error, so it is taken as level with them, which narrows the chemical potentials' range or fixes them.", "At a charge of +2 the defect can capture an electron from the conduction-band bottom, which frees 3.05 eV. The atoms then move, and give 1.06 eV to phonons, so the emission peaks at 1.99 eV. Of that relaxation, 0.26 eV is the correction for the cell's size, mostly for the ions' polarisation beyond it. The motion and its forces are only those within the cell. By the forces that set off that motion, the phonons' mean energy is 64 meV. That makes the band 0.61 eV wide at half its height in the cold, and 0.67 eV at 300 K. The classical barrier to capture and the Huang–Rhys factor are too sensitive to the small forces that were left on the initial structure to be given. Any error in HSE06's gap passes into these energies. This capture is at the level (+2/+1), 1.24 eV above the valence-band top and 3.05 eV below the conduction-band bottom. That isn't among the levels above, since the state at a charge of +1 misses being stable by 0.05 eV where it comes nearest. In that state, with four unpaired electrons and 86% of the atoms' spin on one Fe, it has 6 O at 1.81 to 2.26 Å, where Sc had 6 O at 2.05 to 2.19 Å. Stiff modes rule the phonons' mean energy, so a Huang–Rhys factor made from it would be a lower bound. This isn't the light of a transition within Fe's own d or f shells, which wasn't calculated. The electron is taken from its band's edge, though by this method it first traps itself in this crystal, by 0.46 eV, which would lower the zero-phonon line by as much. In our tests in GaN, this method's emission peaks were 0.15 to 0.9 eV too low.", "These further numbers aren't settled. A state at a charge of +3 isn't counted, since a carrier is too loosely held for this method to be trusted on its energy. If it is counted, then by r²SCAN's own states, at +3, +2, +1, 0, −1, −2 and −3, (+3/+2) lies 0.04 eV above the valence-band top. A carrier in a wide orbital is counted from its band edge there, and moves with it from r²SCAN to HSE06. The energy of so spread a hole depends on the cell. At its one k-point, the perfect crystal's highest filled level lies 0.00 eV below the valence-band top.", "O₂ is taken as no richer than at 1000 K and 1 bar, and all else is at 0 K. With the Fermi level less than 1.11 eV above the valence-band top, or less than 1.02 eV below the conduction-band bottom, its energy is below zero, so it would form until it had pushed the Fermi level back.", "By this method, the last electron at a charge of −3 is bound hardly more deeply, if at all, than one that traps itself in the perfect crystal, which gains 0.46 eV with its self-interaction avoided. So it may belong or pass to the host, and that charge may not be stable. Only the nearest neighbours are listed, so longer bonds may be left out. In such a compound of Bi, HSE06's gap may be too wide as well as too narrow, and the levels' depths err with it. The edges' error also passes into the formation energies of charged states, and of those with a shallow or localised carrier.", "Another form of this crystal is 2 meV per atom lower, so this one may be unstable to a distortion that this supercell can't hold.", "The remaining notes are on the crystal's structure and ground state.", "Without spin–orbit coupling, a wide gap in r²SCAN of an oxide of Bi is typically within about 10% of the measured edge of absorption."]}, "run_times": {"this_property": ["Our DFT code, r²SCAN single point, 9 runs: from 10 s (10 atoms, 4×4×4 k-mesh) to 93 s (60 atoms, 1 k-point, spin-polarised, charged cell) on 4 vCPUs (Intel Xeon), summing to 6.5 min.", "Our DFT code, HSE06 single point with band energies (10 atoms, 50 k-points, bands at 4 k-points): 23 s on 16 vCPUs (AMD EPYC).", "Our DFT code, r²SCAN single point with band energies (10 atoms, 5×5×5 k-mesh, bands at 4 k-points): 6 s on 4 vCPUs (AMD EPYC 9R45).", "Our DFT code, r²SCAN DFPT Γ-point phonons, permittivity and Born charges with their ground state (10 atoms, 4×4×4 k-mesh, further k-points of its own for the field's response): 18 s on 16 vCPUs (AMD EPYC).", "pydefect, finite-size charge corrections, 42 runs: 2 to 4 s each on 4 vCPUs, summing to 1.7 min.", "Its runs, timed or not, include those on the perfect crystal, and any on an element, but not those behind its hull of competing phases."]}}